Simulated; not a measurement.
{"formula": "LiAcPuO5", "space_group": "C2/c", "property": "effective masses", "method": {"name": "r²SCAN without spin–orbit coupling or phonons, as the bare bands' conductivity masses, averaged over each edge's carriers at 300 K", "program": "The DFT code and BoltzTraP2 26.3.1"}, "notes": ["A carrier's mass is the harmonic mean over directions.", "The distance to the next band is the least at one k-point, among the states within 0.1 eV of the edge.", "The masses are averaged over magnetic domains.", "The moments are held in their order, which a real crystal may have lost at 300 K. Another order, even of nearly the same energy, can halve or double a heavy mass.", "Values are capped at 50 mₑ. A heavier mass is only rough, and the interpolation's noise can make it far too light.", "In reality an actinide's 5f bands are much changed by spin–orbit coupling and by correlation, which are left out, so the figures for any edge that is made of them are only a rough guide.", "The remaining notes are on the crystal's structure and ground state.", "A partly filled 5f shell has several states in r²SCAN, and a calculation can end in one that is up to 0.1 eV per atom above the lowest, with another gap and another ranking of the magnetic orders.", "r²SCAN puts the filled 5f levels of plutonium too high and the empty ones too low, so the real gap may be much wider than r²SCAN's, as it was by 1.5 to 2 eV in our tests of three dioxides.", "With spin–orbit coupling a gap in r²SCAN is usually too narrow, so it needn't be nearer the real one than the gap without.", "r²SCAN can choose the wrong magnetic order, or give one to a crystal that really has none."], "caution": "Some of these results are doubtful; see the notes after them.", "values": {"electron_mass_mₑ": 8.5, "electron_masses_by_direction_mₑ": {"at 2° from [101]": 3.9, "along b": 15, "at 10° from [10−1]": 34}, "electron_density_of_states_mass_mₑ": 7.3, "effective_density_of_conduction_states_at_300_K_per_cm3": 4.9e+20, "distance_to_the_next_conduction_band_of_its_spin_eV": 0.05, "hole_mass_mₑ": "over 50", "hole_masses_by_direction_mₑ": {"along b": 33, "along a": "over 50", "normal to the ab plane": "over 50"}, "hole_density_of_states_mass_mₑ": 22, "effective_density_of_valence_states_at_300_K_per_cm3": 2.6e+21, "distance_to_the_next_valence_band_of_its_spin_eV": 0.0}, "structure": {"cell": {"a": 7.065, "b": 9.708, "c": 8.093, "beta": 116.72}, "sites": [["Li", "4e", 0, 0.0589, 0.25], ["Ac", "4e", 0, 0.4262, 0.25], ["Pu", "4c", 0.25, 0.25, 0], ["O", "4e", 0, 0.6782, 0.25], ["O", "8f", 0.048, 0.2054, 0.0944], ["O", "8f", 0.2383, 0.4524, 0.086]], "relaxed_in": "r²SCAN", "starting_structure": "a calculated one from the Alexandria database"}, "ground_state": {"method": "r²SCAN", "program": "dft", "energy_above_hull_meV_per_atom": 34, "magnetic_order": "antiferromagnetic", "kind_of_order_is_decided_in_this_method": false}, "notes_on_the_results": {"notes": ["Holes: 33.1 mₑ along b, 56 along a and 260 normal to the ab plane, with a harmonic mean of 58. Their density-of-states mass, with all bands and valleys, is 22.0 mₑ. At the edge's own wavevector, the next band of its spin lies 0.07 eV lower. Among the states within 0.1 eV of the edge, that vertical distance falls to zero.", "The gap of these bands, 0.99 eV, is well under HSE06's, 2.72, so their edges may be other states than the real ones, or have other shapes.", "The magnetic cell is twice as large as the crystal's primitive cell. That folds the bands, so the next band can be the same one, brought from another wavevector.", "The remaining notes are on the crystal's structure and ground state.", "The ground state's moments on plutonium are the spins alone, without the orbital moments that spin–orbit coupling brings. The real moments on plutonium, and their order, may be quite different, or they may vanish.", "The magnetic order is undecided, since the lowest states are too close to rank with confidence.", "The gap depends on the order: in r²SCAN and on the same k-points, another state, with a net moment of 2.0 μB per formula unit, has a gap that is 0.08 eV narrower.", "The ground state's band edges weren't searched for again with spin–orbit coupling, so its gap with that may be too wide."], "on_the_method": {"known_error": "We have no test on magnets or on bands as narrow as its electrons' and holes', whose masses depend strongly on the functional, and whose real carriers often hop as small polarons."}}, "run_times": {"this_property": ["r²SCAN single point with band energies, 5 runs (32 atoms, 90 k-points, spin-polarised): from 68 s (bands at 1 k-point) to 8.8 min (bands at 259 k-points) on 16 vCPUs (Intel Xeon), summing to 24 min.", "BoltzTraP2, band interpolation and Boltzmann transport (32 atoms, 12 bands, 284 irreducible k-points): 3 s on 4 vCPUs (AMD EPYC).", "Together these used 6.4 vCPU-hours."]}}